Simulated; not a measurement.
{"property": "adsorption energy", "adsorbate": "AcOH", "adsorbate_name": "acetic acid", "adsorbate_formula": "C2H4O2", "surface": "a free monolayer of MoSe₂", "series": ["Adsorption of AcOH on layered materials, changing the material"], "definition": "The energy of the slab with one adsorbate, less those of the relaxed clean slab and the free adsorbate, so that a negative one means binding. It has no zero-point, thermal or spin–orbit term.", "method": "Plane-wave PAW DFT, with a dipole correction and Gaussian smearing of 0.01 eV, extrapolated to none. r²SCAN+rVV10 relaxed the slabs at a cutoff of 570 eV with a shifted 2×2 mesh. rev-vdW-DF2, RPBE-D3, HSE06-D3 and ωB97M-V are self-consistent single points on those structures, at 510 eV (570 for ωB97M-V). D3 is the dftd3 library's, with zero damping for RPBE and Becke–Johnson damping for HSE06. The free adsorbate is in a box, at Γ. The DFT code's cutoffs are the middle of a smooth edge, and its single points have its search for lower electronic states. The slab's runs have no spin, and that with the adsorbate was tested for a magnetic state.", "slab": "The sheet has the bulk crystal's lattice, and one atom is held so that it can't drift. Its cell has 32 Se and 16 Mo, and one adsorbate on one side, which is 0.66 per nm².", "search": "The learned potential PET-MAD with D3 and another learned potential proposed poses from 240 starts and 48 further moves. DFT took a few steps in 10 trials, and went on to relax 4. The search was for the whole molecule, and didn't look for its reactions, whose products may lie much lower. Starts were put in contact, so a barrier may lie between the gas and a structure here.", "known_errors": "Against 9 measured energies of hydrocarbons, N₂ and CO on graphite or graphene, r²SCAN+rVV10 passed our check. It missed them by 0.01 eV on average (3% of their mean), and changes between like cases by 0.02 eV (7%). The other methods' errors in the energies were 6% in rev-vdW-DF2 and 6% in RPBE-D3. No other layered crystal was checked, so this case counts as unchecked. In 76 adsorptions of molecules on silicon and, less often, its oxide and nitride, mostly weak ones, the mean differences from our values corrected to CCSD(T) were 8% (0.05 eV) for r²SCAN+rVV10, 10% for rev-vdW-DF2, 12% for ωB97M-V, 15% for RPBE-D3 and 17% for HSE06-D3. In 70 random cases, two searches that were at least as thorough as this one differed by over 0.05 eV in five (by up to 1.2 eV, or about 50%), and in a sixth only one of them found a minimum with the molecule whole. So a lower structure is missed in a few per cent or more. In 25 cases, 1.3 to 2 times the area moved the energy by 0.02 eV on average (1%), and 0.19 at most. In 27 cases on nine crystalline faces, a slab half as thick again moved it by 0.01 eV on average (1%) and 0.08 at most, but on rutile TiO₂(110) the thickness moved it by up to 0.3 eV (12%).", "adsorption_energy_eV": {"r²SCAN+rVV10": -0.31, "rev-vdW-DF2": -0.27, "RPBE-D3": -0.31, "HSE06-D3": -0.39, "ωB97M-V": -0.35}, "agreement": "The 5 functionals agree on the sign. They span 0.12 eV, or 39% of r²SCAN+rVV10's value.", "in_r²SCAN+rVV10": {"geometry": {"about": "A bond here is a distance within 0.4 Å of the sum of two covalent radii, or 0.3 Å with H.", "binding": "No atom of it is within bonding distance of the surface, and it has no ordinary hydrogen bond.", "pair_that_comes_nearest_to_a_bond_ang": {"adsorbate H to surface Se": 3.06}, "height_of_its_lowest_O_over_the_outermost_Se_ang": 2.95, "its_most_changed_bonds_free_and_adsorbed_ang": {"C–O": [[1.356, 1.353], [1.203, 1.206]], "C–H": [[1.091, 1.093], [1.085, 1.086], [1.09, 1.091]], "O–H": [[0.968, 0.969]]}, "largest_move_in_the_slab_but_for_H_ang": {"Se": 0.01}, "shortest_distance_to_its_periodic_images_ang": 9.29}, "parts_of_the_energy_eV": {"straining_the_slab": 0.0, "straining_the_adsorbate": 0.0, "joining_the_two_in_those_shapes": -0.31}, "rVV10's_term_within_the_whole_eV": -0.21, "bader_charges_e": {"net_on_the_adsorbate's_atoms": -0.02}, "dipole_of_the_free_adsorbate_debye": 1.77, "shift_of_the_vacuum_level_on_adsorption_eV": -0.11, "structure": {"about": "In Å, from the slab's nearest atom, with z along the outward normal.", "cell_ang": [[13.222, 0.0, 0.0], [-6.611, 11.45, 0.0], [0.0, 0.0, 24.0]], "adsorbate": ["C 0.38 3.28 3.48", "C 0.44 1.81 3.19", "O 1.43 1.17 2.96", "O -0.80 1.26 3.20", "H -0.21 3.78 2.72", "H 1.39 3.69 3.50", "H -0.12 3.45 4.44", "H -0.68 0.32 2.97"], "nearest_atoms_of_the_slab": ["Se 0.00 0.00 0.00", "Se -1.65 2.87 0.00", "Se 0.00 5.73 0.00", "Se 1.65 2.87 0.00", "Se 3.30 0.00 0.01", "Se -3.30 0.00 0.01", "Mo 0.00 3.82 -1.66", "Se -1.65 -2.86 0.00", "Se 3.30 5.73 0.00", "Se -3.31 5.73 0.01"]}}, "orbital_levels_from_the_vacuum_eV": {"about": "A thin slab's edges differ from a thick crystal's, and may be those of either face. An empty level within 1.2 eV of the vacuum is left out.", "r²SCAN+rVV10": {"clean_slab_over_the_whole_zone": {"highest_filled": -5.58, "lowest_empty": -4.02}, "free_adsorbate": {"highest_filled": -6.82}, "with_the_adsorbate_on_the_mesh": {"highest_filled": -5.52, "lowest_empty": -3.87, "shares_of_those_on_the_adsorbate": [0.0, 0.0]}}, "HSE06": {"clean_slab_over_the_whole_zone": {"highest_filled": -5.73, "lowest_empty": -3.82}, "free_adsorbate": {"highest_filled": -7.8}, "with_the_adsorbate_on_the_mesh": {"highest_filled": -5.67, "lowest_empty": -3.67, "shares_of_those_on_the_adsorbate": [0.0, 0.0]}}}, "runs_below": "They are those on the slab with its adsorbate, and any that ran out of memory. The references' had like inputs, and are left out with their warnings. The first steps were stopped after six on purpose, which the DFT code can call a failure.", "run_times": ["relaxations with a learned potential, and not DFT (56 atoms): 18 s on one shared H100.", "search for poses with the learned potential PET-MAD-S 1.6.0 and D3 (56 atoms): 564 s on 16 vCPUs (Intel Xeon).", "r²SCAN+rVV10 first steps from several poses in the DFT code, 3 runs (56 atoms): 361 to 1,683 s each on 8 vCPUs (AMD EPYC, Intel Xeon).", "r²SCAN+rVV10 relaxation, 3 runs (56 atoms): 107 to 956 s each on 8 vCPUs (Intel Xeon).", "r²SCAN+rVV10 single point, 2 runs (56 atoms): 841 to 1,551 s each on 16 vCPUs (AMD EPYC, Intel Xeon).", "rev-vdW-DF2 and RPBE single points (56 atoms): 143 s on 8 vCPUs (Intel Xeon).", "run in the DFT code that needed more memory, 2 runs: 796 to 1,311 s each on 8 vCPUs (AMD EPYC, Intel Xeon).", "HSE06 single point (56 atoms): 467 s on 16 vCPUs (AMD EPYC).", "ωB97M-V single point (56 atoms): 2,639 s on 16 vCPUs (AMD EPYC)."]}